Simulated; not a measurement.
{"formula": "KRhPaS3", "space_group": "Cmcm", "property": "Bader charges", "method": {"name": "r²SCAN, with Bader's analysis of the density", "program": "our DFT code", "known_error": "In our tests on over 100 crystals, our DFT code's and VASP's mean charges of an element differed by 0.01 e in the median, and by about 0.3 e at most, in perchlorates, where our DFT code's match a calculation with all the electrons."}, "notes": ["Sites are numbered by element in the order of the structure's list, and are given only where an element's atoms differ by 0.05 e or more.", "A Bader charge is not an oxidation state: in a salt it's usually smaller, and in an alloy it also counts how the atoms share the space.", "Our own script averages the atoms' charges, and gives any maximum of the density on a bond between two like atoms of a non-metal or metalloid to those atoms.", "Electrons between the atoms, as in an electride, count as an atom's unless the density has a maximum there.", "The values leave out spin–orbit coupling.", "The remaining notes are on the crystal's structure and ground state.", "Few compounds of Pa have been made, so a missing competing phase is likelier than usual.", "r²SCAN puts the filled 5f levels of protactinium too high and the empty ones too low, which can close a gap."], "structure": {"cell": {"a": 3.749, "b": 14.613, "c": 10.135}, "sites": [["K", "4c", 0, 0.2549, 0.25], ["Rh", "4c", 0, 0.528, 0.25], ["Pa", "4a", 0, 0, 0], ["S", "4c", 0, 0.9328, 0.25], ["S", "8f", 0, 0.3716, 0.5583]], "relaxed_in": "r²SCAN", "starting_structure": "a calculated one from the Alexandria database"}, "values": {"mean_charges_e": {"K": 0.84, "Rh": -0.03, "Pa": 2.15, "S": -0.99}, "charges_of_unlike_sites_e": {"S1": -0.86, "S2": -1.05}, "mean_basin_volumes_Å3": {"K": 20.7, "Rh": 18.4, "Pa": 18.4, "S": 27.1}}, "ground_state": {"method": "r²SCAN", "program": "our DFT code", "energy_above_hull_meV_per_atom": 0, "magnetic_order": "none"}, "run_times": {"this_property": ["Our DFT code, r²SCAN single point with Bader charges (12 atoms, 432 k-points): 23 s on 16 vCPUs (AMD EPYC)."]}}